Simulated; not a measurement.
{"compound": "Zn(C4H7O2)2", "formula": "C8H14O4Zn", "g_per_mol": 239.6, "ligands_with_charges_guessed_from_their_bond_lengths": {"C4H7O2": "CC(C)C(=O)[O-]"}, "crystal": "The start is a measured structure (at 150 K, Kotal et al., 2010, doi:10.1021/la903923q; COD 4502732). As it's used here, it's in P2_1 and is made of endless chains, with 4 C8H14O4Zn in a primitive cell.", "method": "Plane-wave PAW DFT in VASP 6.6.1, at 520 eV, without spin–orbit coupling. rev-vdW-DF2 relaxed the crystal, with its cell and in its starting symmetry unless a mode at Γ proved clearly unstable, and the free molecule. r²SCAN-D4, r²SCAN+rVV10 and, in all but the dearest crystals, PBE0-D4 are single points on those structures. The compound is taken to stay this crystal and to evaporate whole: melting, other crystal forms, the loss of a ligand and decomposition weren't calculated, so a value doesn't show that it can be sublimed. Each molecule is in a cube that keeps it over 9 Å from its images, with a dipole correction. The crystal's k-mesh is 2×2×2 for its energies, in a primitive cell of 9.3×8.7×12.7 Å, and repeats over at least 10.5 Å for its relaxation. PBE0's exact exchange is cut off at 7 Å in both phases. No other size of molecule was tried in the vapour. Its vibrations weren't calculated, so it has no vapour pressure, and the crystal's stability is untested.", "known_errors": ["In a check against measurements, rev-vdW-DF2 met our marks for enthalpies and temperatures, but missed our mark for changes between like compounds. They're mostly halides, carbonyls, cyclopentadienyls and β-diketonates, with no amide or alkoxide. Some vibrations, single points and gases' shapes were redone after its first scores.", "On 69 measured crystals the enthalpy's mean error was 13% in rev-vdW-DF2, 13% in r²SCAN-D4, 19% in r²SCAN+rVV10 and 11% in PBE0-D4, with biases of +8%, +3%, +17% and +3%. Part of that is the measurements', as two of one compound differ by 13% on average, in the 39 that have several. In rev-vdW-DF2 the change between 92 like pairs was off by 14 kJ/mol (81% of its mean size), with the right sign in 40 of the 53 changes of 10 kJ/mol or more.", "On 29, the kelvins at which a measured pressure is reached were off by 8%, 12%, 8% and 12%, in that order of methods, and the pressures by a mean 1.0, 1.6, 1.0 and 1.7 powers of ten. For the 16 metal-organics, hypothetical packings included, log10 of the calculated pressure over the measured one averaged +1.2, +1.9, +0.1 and +2.4, and 9 M(acac)3's entropies of sublimation were 12 to 20% too high, which r²SCAN+rVV10's high enthalpies offset.", "Hypothetical packings were off by 24% in 25 enthalpies and 15% in 6 temperatures, in rev-vdW-DF2. The worst temperature, ZrBr4's, was off by -44%.", "A second DFT program, our DFT code, repeated 44 early crystals' static energies on the same structures. It differed by a mean 1.5% in r²SCAN+rVV10, but was always lower in rev-vdW-DF2: by 4 to 7% for compounds with carbon, and by up to 18% for halides.", "In small crystals, 680 eV (six tested) or finer grids (five) moved the static energies by 0.6% at most. Another 3 Å on the least vacuum and the mesh's least repeat (eleven) moved them by up to 0.3%, or 2% in SbI3. A larger cell for the vibrations moved six crystals' entropies by up to 1.6%, and their lowest optical modes by up to 7%, but in 39 whose first cell had forces of over 0.04 eV/Å it moved the entropy by up to 6%, and in 17 of those a low mode by 10 to 58%. ", "For a random 30 early molecules of over 35 atoms, a longer search of the gas's shapes, from another seed, gained at most 0.6 kJ/mol (0.3% of the static energy). "], "spin": {"net_unpaired_electrons": "0", "about": "No other spin of the crystal's own molecule was calculated."}, "sublimation": [{"change": "Zn(C4H7O2)2, crystal → Zn(C4H7O2)2, gas", "static_energy_kJ_per_mol": {"rev-vdW-DF2": 184.7, "r²SCAN-D4": 196.3, "r²SCAN+rVV10": 207.4, "PBE0-D4": 190.4, "range": "22.7 kJ/mol, 12% of their mean size"}, "enthalpy_at_298_K_kJ_per_mol_guessed_as_2RT_less": {"rev-vdW-DF2": 179.8, "r²SCAN-D4": 191.3, "r²SCAN+rVV10": 202.4, "PBE0-D4": 185.5, "range": "22.6 kJ/mol, 12% of their mean size"}}, {"change": "2 Zn(C4H7O2)2, crystal → Zn2C16H28O8 (the dimer), gas", "static_energy_kJ_per_mol": {"rev-vdW-DF2": 240.6, "r²SCAN-D4": 236.7, "r²SCAN+rVV10": 254.9, "PBE0-D4": 231.5, "range": "23.4 kJ/mol, 10% of their mean size"}, "enthalpy_at_298_K_kJ_per_mol_guessed_as_2RT_less": {"rev-vdW-DF2": 235.6, "r²SCAN-D4": 231.7, "r²SCAN+rVV10": 249.9, "PBE0-D4": 226.5, "range": "23.4 kJ/mol, 10% of their mean size"}}], "parts_of_the_first_static_energy_kJ_per_mol": {"the_D4_term_of_r²SCAN-D4": 51.9, "the_D4_term_of_PBE0-D4": 89.8}, "in_rev-vdW-DF2": {"crystal": {"density_g_per_cm3": 1.548, "space_group": "P2_1", "hall_symbol": "P 2yb", "cell_Å_and_degrees": [8.656, 12.711, 9.349, 90.0, 91.632, 90.0], "fractional_sites": "Zn 0.8945 0.0212 0.2007; Zn 0.9866 0.8501 0.9764; O 0.9524 0.2305 0.1427; O 0.1826 0.9250 0.0126; O 0.8364 0.1445 0.3166; O 0.1204 0.0174 0.2099; O 0.8138 0.8942 0.2943; O 0.7611 0.0419 0.0288; O 0.8909 0.7739 0.1320; O 0.8503 0.9373 0.8537; C 0.8755 0.2310 0.2575; C 0.2157 0.9862 0.1176; C 0.6500 0.3479 0.2933; C 0.8595 0.3327 0.4871; C 0.3815 0.1455 0.1042; C 0.4482 0.0015 0.2825; C 0.8238 0.3330 0.3258; C 0.3804 0.0265 0.1332; C 0.8233 0.8009 0.2463; C 0.7670 0.0126 0.8988; C 0.8570 0.6194 0.3520; C 0.6768 0.7494 0.4680; C 0.6943 0.1918 0.8095; C 0.6871 0.0370 0.6368; C 0.7462 0.7125 0.3283; C 0.6659 0.0730 0.7908; H 0.6109 0.4219 0.3420; H 0.5837 0.2828 0.3391; H 0.6249 0.3520 0.1774; H 0.9847 0.3286 0.5099; H 0.8035 0.2651 0.5376; H 0.8168 0.4052 0.5368; H 0.3281 0.1646 0.9990; H 0.5017 0.1738 0.1073; H 0.3164 0.1876 0.1861; H 0.4562 0.9161 0.3008; H 0.3746 0.0355 0.3648; H 0.5650 0.0350 0.2953; H 0.8876 0.3978 0.2760; H 0.4487 0.9860 0.0519; H 0.9027 0.5910 0.2504; H 0.7956 0.5544 0.4034; H 0.9547 0.6416 0.4240; H 0.5991 0.8169 0.4511; H 0.6108 0.6849 0.5157; H 0.7677 0.7732 0.5464; H 0.6710 0.2179 0.9189; H 0.6194 0.2362 0.7338; H 0.8153 0.2113 0.7871; H 0.8053 0.0526 0.6020; H 0.6073 0.0800 0.5639; H 0.6655 0.9523 0.6242; H 0.6513 0.6856 0.2547; H 0.5456 0.0562 0.8221"}, "gas": {"Zn(C4H7O2)2": {"search": "The learned potential OrbMol-v2 relaxed 40 shaken starts, with its groups turned and its ligands swung about the metal. DFT relaxed the shape that it has in the crystal's start, and the potential's lowest. They ended within 0.3 kJ/mol.", "net_unpaired_electrons": 0, "ligand_atoms_at_bonding_distance": "Zn has 4 O", "dipole_D": 0.29, "structure_Å": "Zn -0.078 -0.043 -0.113; O -1.308 -1.655 -0.043; O 1.469 0.551 -1.298; O -0.220 -0.907 1.731; O -0.240 1.863 -0.800; C -1.035 -1.753 1.210; C 0.882 1.690 -1.404; C -0.777 -3.343 3.146; C -2.989 -2.200 2.650; C 2.438 3.595 -1.211; C 2.276 2.324 -3.403; C -1.706 -2.810 2.054; C 1.516 2.823 -2.174; H -1.294 -4.121 3.729; H -0.478 -2.534 3.828; H 0.137 -3.783 2.720; H -3.659 -1.827 1.862; H -2.740 -1.366 3.325; H -3.527 -2.964 3.230; H 1.885 3.962 -0.334; H 2.877 4.459 -1.731; H 3.259 2.948 -0.865; H 2.709 3.177 -3.947; H 1.616 1.777 -4.092; H 3.090 1.648 -3.106; H -1.992 -3.621 1.366; H 0.693 3.491 -2.478"}, "Zn2C16H28O8 (the dimer)": {"search": "The learned potential OrbMol-v2 relaxed 64 shaken starts, with its groups turned and its ligands swung about the metal. DFT relaxed the shape that it has in the crystal's start, and the potential's lowest. The second ended lower, by 4.1 kJ/mol.", "net_unpaired_electrons": 0, "ligand_atoms_at_bonding_distance": "Zn has 4 O; Zn has 5 O", "dipole_D": 0.89, "structure_Å": "Zn 0.837 -1.778 1.104; Zn -0.580 0.507 -0.289; O 0.117 1.751 -2.044; O 1.550 -0.368 2.215; O -0.803 -2.594 1.655; O 2.236 -2.245 -0.264; O -1.965 1.479 -1.326; O 0.583 1.343 1.078; O -1.761 -0.683 0.904; O 0.461 -1.144 -0.981; C -1.118 2.005 -2.154; C 1.329 0.879 1.993; C -1.824 -1.828 1.437; C 1.646 -1.604 -1.203; C -1.597 4.385 -2.634; C -0.844 2.855 -4.510; C 3.341 2.307 2.107; C 1.207 3.069 3.246; C -3.664 -1.503 3.076; C -4.177 -2.301 0.725; C 1.363 -1.263 -3.684; C 3.144 -0.037 -2.355; C -1.643 2.959 -3.211; C 2.077 1.869 2.870; C -3.178 -2.346 1.887; C 2.343 -1.349 -2.513; H -0.558 4.674 -2.413; H -2.184 4.459 -1.707; H -2.007 5.100 -3.363; H -0.887 1.838 -4.929; H 0.213 3.101 -4.331; H -1.247 3.552 -5.261; H 3.975 1.444 1.852; H 3.932 2.997 2.727; H 3.064 2.827 1.177; H 0.894 3.617 2.346; H 1.773 3.754 3.894; H 0.300 2.757 3.787; H -2.953 -1.540 3.915; H -4.634 -1.882 3.431; H -3.790 -0.453 2.772; H -3.837 -2.915 -0.123; H -5.154 -2.684 1.055; H -4.305 -1.268 0.371; H 0.763 -2.180 -3.780; H 1.920 -1.116 -4.621; H 0.681 -0.411 -3.547; H 2.460 0.809 -2.191; H 3.713 0.152 -3.277; H 3.854 -0.100 -1.517; H -2.696 2.688 -3.389; H 2.383 1.321 3.776; H -3.029 -3.387 2.215; H 3.053 -2.180 -2.658"}}}, "doubts": ["Some of these results are doubtful; see the notes after them."], "notes_on_the_results": {"doubts": ["The relaxed volume is unusually far from the measured one."]}, "run_times": ["rev-vdW-DF2 relaxation of a crystal and its cell in VASP (108 atoms): 2,444 s on 16 vCPUs (Intel Xeon).", "single points on a crystal, up to r²SCAN+rVV10, in VASP (108 atoms): 468 s on 16 vCPUs (AMD EPYC).", "single points on a crystal, up to PBE0, in VASP (108 atoms): 4,064 s on 32 vCPUs (AMD EPYC).", "a search of a molecule's shapes, with the learned potential OrbMol-v2, 4 runs (27 to 54 atoms): 105 to 498 s each on 8 vCPUs (AMD EPYC, Intel Xeon).", "rev-vdW-DF2 relaxation of a molecule in VASP, 4 runs (27 to 54 atoms): 982 to 5,601 s each on 16 vCPUs (AMD EPYC).", "single points on a molecule, up to r²SCAN+rVV10, in VASP, 2 runs (27 to 54 atoms): 286 to 1,082 s each on 16 vCPUs (AMD EPYC, Intel Xeon).", "single points on a molecule, up to PBE0, in VASP, 2 runs (27 to 54 atoms): 133 to 669 s each on 16 vCPUs (AMD EPYC, Intel Xeon)."]}